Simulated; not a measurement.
{"material": "amorphous Dy₀.₆Ga₀.₄O₁.₅ on 4H-SiC", "family": "amorphous insulators on GaN and silicon carbide", "design": {"channel": "4H-SiC", "host": "Dy", "guest": "Ga", "share": 0.4, "nitrogen": 0}, "what": "one cell of amorphous Dy₀.₆Ga₀.₄O₁.₅", "formula": "Dy25Ga17O63", "method": "Quenched from the melt with the learned potential PET-MAD, which also gave the vibrations, and relaxed with its cell in r²SCAN (our DFT code). The gap with vibrations is from one snapshot, so its difference from the gap at rest is noisy. A gap is at Γ. It passes over one filled level for every 20 anions, and up to as many empty ones that are spread over fewer than ten atoms. The optical permittivity is from r²SCAN in VASP.", "check_against_measurements": {"summary": "Barriers for holes were compared with 18 photoemission values from three groups, mostly of simple oxides on GaN. A change of insulator within one group's values was 0.63 eV off, against 1.03 eV for predicting no change, but among the metal oxides alone it was hardly better than predicting no change. Barriers for electrons failed the same check (1.6 eV off, no better than no change), and oxynitrides, the interface's own dipole and the other properties are unchecked.", "properties": {"barrier for holes": {"bar": "missed, with an error in a change of 0.63 eV, where 0.5 was allowed and predicting no change gives 1.03", "least_change_taken_as_resolved": "0.65 eV"}}, "failed": {"barrier for electrons": "an error in a change of 1.63 eV, against a bar of 0.50 and 1.60 for predicting no change"}}, "known_limit": "Against 12 measured cases on GaN and SiC, ten of this method's conduction edges were within about 0.8 eV, as often high as low. MgO's was about 3 eV too low, and that of an oxide of Al and Ti 1.5 eV too high. So a change in the barrier for electrons between insulators was no better than predicting none. Where our DFT code holds a lanthanide's 4f shell in the core, it uses pslibrary's PAW files with an added f projector. That projector was set by agreement with VASP, so a repeat in VASP isn't wholly independent.", "caveats": ["The learned potential treated Dy as Y. DFT has Dy with its 4f shell in the core, so the edges leave out any 4f levels.", "By our own rule, a cell is partly crystallised if its cations' strongest Bragg peak is over half a perfect crystal's. Glassy ones have 0.15 to 0.4 of it, and some lie between.", "The hybrid's gaps of these glasses can miss those of real films by about 2 eV either way. Silica's is 9.9 eV against a measured 8.9 (Afanas'ev and Stesmans, 2000), and MgO's barriers on GaN are 2.3 eV for holes and 0.1 for electrons, against a measured 1.2 and 2.8 (Supardan and colleagues, 2019)."], "quench_ps": 14.7, "partly_crystallised": false, "density_g_cm3": 7.131, "optical_permittivity_zz": 3.698, "gap_ev": {"r2scan": 3.571, "hse06": 4.614, "dielectric_dependent_pbe0": 5.541, "dielectric_dependent_pbe0_with_vibrations": 5.415}, "cations": {"Dy": {"anions_around": 6.32, "median_bond_angstrom": 2.289}, "Ga": {"anions_around": 4.471, "median_bond_angstrom": 1.886}}, "largest_force_left_ev_angstrom": 0.056, "structure_from_learned_potential": {"lattice_angstrom": [[11.413, 0.0, 0.0], [0.0, 11.413, 0.0], [0.0, 0.0, 11.413]], "sites_fractional": [["Dy", 0.9169, 0.0341, 0.837], ["O", 0.6757, 0.756, 0.9555], ["O", 0.485, 0.8319, 0.7877], ["Dy", 0.2578, 0.4938, 0.3356], ["Ga", 0.4088, 0.8838, 0.9394], ["O", 0.3423, 0.8233, 0.2771], ["O", 0.439, 0.8478, 0.5043], ["Ga", 0.9678, 0.7133, 0.8295], ["O", 0.2023, 0.1785, 0.7561], ["O", 0.4797, 0.0497, 0.6433], ["O", 0.1133, 0.3503, 0.908], ["O", 0.2672, 0.0415, 0.4655], ["O", 0.1432, 0.4085, 0.4566], ["O", 0.2852, 0.2206, 0.0594], ["Ga", 0.3694, 0.9477, 0.1782], ["Dy", 0.4637, 0.3803, 0.5864], ["Ga", 0.1706, 0.803, 0.7635], ["O", 0.6118, 0.797, 0.2701], ["Dy", 0.4649, 0.078, 0.4543], ["Dy", 0.6812, 0.8202, 0.785], ["O", 0.1104, 0.9571, 0.8093], ["Dy", 0.7923, 0.51, 0.5101], ["Dy", 0.1258, 0.5759, 0.5959], ["Ga", 0.0251, 0.3262, 0.5301], ["O", 0.8508, 0.2202, 0.7948], ["O", 0.8693, 0.265, 0.2183], ["O", 0.877, 0.8429, 0.8698], ["Dy", 0.7434, 0.2439, 0.3715], ["O", 0.0566, 0.3961, 0.6793], ["O", 0.6153, 0.0984, 0.335], ["O", 0.6228, 0.3855, 0.4598], ["O", 0.3904, 0.2534, 0.4653], ["Dy", 0.9405, 0.0978, 0.1611], ["Dy", 0.4689, 0.2259, 0.141], ["O", 0.034, 0.7424, 0.6834], ["Ga", 0.7281, 0.5525, 0.7828], ["O", 0.8537, 0.7773, 0.3516], ["O", 0.8626, 0.0734, 0.3649], ["O", 0.8949, 0.5104, 0.286], ["Ga", 0.9674, 0.3924, 0.1978], ["Dy", 0.9261, 0.3897, 0.8634], ["O", 0.0537, 0.9019, 0.4665], ["Dy", 0.2435, 0.8518, 0.4418], ["Dy", 0.3743, 0.5792, 0.8364], ["Ga", 0.7328, 0.6835, 0.2978], ["Ga", 0.7682, 0.0353, 0.6147], ["O", 0.7253, 0.4309, 0.908], ["Dy", 0.5403, 0.1152, 0.8133], ["O", 0.5326, 0.5074, 0.0159], ["O", 0.2529, 0.6631, 0.7176], ["Ga", 0.5317, 0.4393, 0.3298], ["Dy", 0.5546, 0.7203, 0.0902], ["Dy", 0.1969, 0.7421, 0.0761], ["Dy", 0.8974, 0.805, 0.5525], ["O", 0.2583, 0.928, 0.0564], ["O", 0.1823, 0.6591, 0.4241], ["O", 0.0115, 0.1018, 0.9877], ["O", 0.379, 0.7246, 0.9759], ["O", 0.3167, 0.4217, 0.7156], ["O", 0.2675, 0.5958, 0.1779], ["O", 0.7886, 0.433, 0.6856], ["O", 0.0194, 0.7407, 0.1478], ["O", 0.2573, 0.8859, 0.6474], ["O", 0.66, 0.6158, 0.4193], ["O", 0.7294, 0.9067, 0.5289], ["O", 0.5539, 0.5237, 0.7724], ["O", 0.7165, 0.177, 0.5676], ["O", 0.1125, 0.7263, 0.904], ["Ga", 0.3978, 0.5081, 0.1158], ["O", 0.7423, 0.6428, 0.144], ["O", 0.5067, 0.5788, 0.2317], ["Ga", 0.7408, 0.2786, 0.6911], ["Ga", 0.4195, 0.9005, 0.6573], ["O", 0.8177, 0.9501, 0.1428], ["O", 0.5399, 0.2502, 0.9635], ["Ga", 0.2007, 0.3572, 0.0441], ["O", 0.3888, 0.3787, 0.2331], ["O", 0.5795, 0.2914, 0.7346], ["O", 0.8834, 0.5843, 0.8555], ["O", 0.9137, 0.4228, 0.05], ["O", 0.7104, 0.0141, 0.7743], ["O", 0.7503, 0.6788, 0.6753], ["O", 0.9282, 0.0056, 0.6425], ["Dy", 0.1445, 0.047, 0.636], ["Dy", 0.2029, 0.0855, 0.9395], ["O", 0.1302, 0.3736, 0.1956], ["O", 0.878, 0.3414, 0.4792], ["Ga", 0.1896, 0.3364, 0.7635], ["O", 0.3792, 0.0906, 0.2539], ["Dy", 0.4882, 0.7034, 0.3893], ["O", 0.3047, 0.4683, 0.9853], ["Dy", 0.85, 0.787, 0.0578], ["Dy", 0.7307, 0.4541, 0.1014], ["Ga", 0.0115, 0.0478, 0.4096], ["Dy", 0.2306, 0.1936, 0.3528], ["O", 0.9528, 0.6182, 0.5089], ["O", 0.3834, 0.0291, 0.8778], ["O", 0.4962, 0.9141, 0.077], ["O", 0.4204, 0.5183, 0.4445], ["Dy", 0.7269, 0.946, 0.3211], ["O", 0.0942, 0.0802, 0.2731], ["O", 0.0761, 0.1742, 0.4989], ["Ga", 0.5689, 0.3917, 0.8851], ["Dy", 0.005, 0.66, 0.32], ["O", 0.6223, 0.3439, 0.2246]]}, "structure_after_r2scan": {"lattice_angstrom": [[11.385, 0.075, -0.303], [0.075, 11.405, -0.124], [-0.303, -0.124, 11.227]], "sites_fractional": [["Dy", 0.9158, 0.0286, 0.8317], ["O", 0.6775, 0.7011, 0.9222], ["O", 0.4873, 0.8379, 0.794], ["Dy", 0.2669, 0.4848, 0.3483], ["Ga", 0.403, 0.8853, 0.9401], ["O", 0.3368, 0.8217, 0.2699], ["O", 0.435, 0.843, 0.5092], ["Ga", 0.9657, 0.713, 0.8272], ["O", 0.219, 0.1777, 0.7476], ["O", 0.4784, 0.0512, 0.6451], ["O", 0.1194, 0.3148, 0.9076], ["O", 0.2713, 0.0441, 0.4659], ["O", 0.1322, 0.4237, 0.4582], ["O", 0.2984, 0.2165, 0.0696], ["Ga", 0.3766, 0.946, 0.1766], ["Dy", 0.4687, 0.3938, 0.5958], ["Ga", 0.1668, 0.809, 0.7667], ["O", 0.6099, 0.7959, 0.2663], ["Dy", 0.4658, 0.0973, 0.4587], ["Dy", 0.6791, 0.8149, 0.7739], ["O", 0.1071, 0.9655, 0.8024], ["Dy", 0.7852, 0.5201, 0.5358], ["Dy", 0.1228, 0.5805, 0.5994], ["Ga", 0.0255, 0.3323, 0.5284], ["O", 0.8497, 0.215, 0.7928], ["O", 0.8685, 0.2689, 0.218], ["O", 0.8674, 0.8403, 0.869], ["Dy", 0.7438, 0.2519, 0.3754], ["O", 0.0566, 0.3992, 0.6845], ["O", 0.6052, 0.1162, 0.3123], ["O", 0.6241, 0.3877, 0.4759], ["O", 0.3816, 0.2675, 0.4615], ["Dy", 0.9266, 0.096, 0.1507], ["Dy", 0.485, 0.2256, 0.1585], ["O", 0.0269, 0.7476, 0.683], ["Ga", 0.7214, 0.5625, 0.8114], ["O", 0.8567, 0.7819, 0.341], ["O", 0.8531, 0.0758, 0.3583], ["O", 0.9143, 0.5047, 0.2649], ["Ga", 0.9901, 0.376, 0.2029], ["Dy", 0.9309, 0.3846, 0.8583], ["O", 0.0542, 0.9088, 0.4644], ["Dy", 0.2435, 0.8535, 0.4389], ["Dy", 0.3734, 0.5719, 0.8429], ["Ga", 0.7334, 0.6879, 0.2963], ["Ga", 0.7557, 0.0337, 0.6093], ["O", 0.7276, 0.4331, 0.9265], ["Dy", 0.5409, 0.1107, 0.8231], ["O", 0.5097, 0.5088, 0.0037], ["O", 0.2482, 0.6681, 0.7276], ["Ga", 0.5495, 0.4608, 0.3363], ["Dy", 0.5599, 0.7062, 0.0746], ["Dy", 0.202, 0.7441, 0.0852], ["Dy", 0.8995, 0.8176, 0.5393], ["O", 0.2633, 0.9305, 0.0495], ["O", 0.1843, 0.6607, 0.4331], ["O", 0.0118, 0.0951, 0.9893], ["O", 0.3766, 0.7249, 0.9777], ["O", 0.3118, 0.4251, 0.7142], ["O", 0.2546, 0.5897, 0.1925], ["O", 0.7805, 0.4315, 0.7048], ["O", 0.025, 0.7481, 0.1532], ["O", 0.2536, 0.8865, 0.6473], ["O", 0.6607, 0.5993, 0.3998], ["O", 0.7195, 0.9082, 0.5102], ["O", 0.548, 0.5147, 0.7695], ["O", 0.7012, 0.1758, 0.5616], ["O", 0.1087, 0.7414, 0.9096], ["Ga", 0.3888, 0.5086, 0.1193], ["O", 0.7476, 0.6408, 0.1411], ["O", 0.5007, 0.5908, 0.2205], ["Ga", 0.7323, 0.2778, 0.6924], ["Ga", 0.4151, 0.9055, 0.6606], ["O", 0.8064, 0.9451, 0.1297], ["O", 0.5493, 0.2477, 0.9777], ["Ga", 0.2052, 0.3479, 0.049], ["O", 0.4028, 0.3854, 0.2349], ["O", 0.5755, 0.2842, 0.7428], ["O", 0.8922, 0.5829, 0.866], ["O", 0.9417, 0.4016, 0.048], ["O", 0.7079, 0.0101, 0.7696], ["O", 0.7455, 0.6694, 0.6729], ["O", 0.9184, 0.0056, 0.6331], ["Dy", 0.146, 0.0501, 0.6292], ["Dy", 0.2027, 0.095, 0.9363], ["O", 0.1492, 0.3483, 0.2099], ["O", 0.8735, 0.3521, 0.4874], ["Ga", 0.1943, 0.3336, 0.7638], ["O", 0.3786, 0.0859, 0.26], ["Dy", 0.4848, 0.7119, 0.3807], ["O", 0.2823, 0.4731, 0.9888], ["Dy", 0.8583, 0.777, 0.0575], ["Dy", 0.7662, 0.4448, 0.1193], ["Ga", 0.0047, 0.0512, 0.4031], ["Dy", 0.227, 0.1857, 0.3367], ["O", 0.9452, 0.623, 0.5042], ["O", 0.3806, 0.0309, 0.877], ["O", 0.5037, 0.9083, 0.0786], ["O", 0.4327, 0.5325, 0.4484], ["Dy", 0.713, 0.9553, 0.3022], ["O", 0.0829, 0.0733, 0.265], ["O", 0.074, 0.1799, 0.4901], ["Ga", 0.5724, 0.3884, 0.8957], ["Dy", 0.0113, 0.655, 0.3207], ["O", 0.6379, 0.3613, 0.2342]]}, "run_times": ["r²SCAN and HSE06 on the channel's crystal in our DFT code (8 atoms): 8 s on 16 vCPUs (Intel Xeon).", "melt, quench and vibrations of the glass with PET-MAD, 6 runs (105 atoms): 1,174 to 2,427 s each on 4 vCPUs (AMD EPYC, Intel Xeon).", "r²SCAN relaxation of the glass in our DFT code, 6 runs (105 atoms): 135 to 325 s each on 16 vCPUs (AMD EPYC, Intel Xeon).", "levels of the glass in our DFT code, once with HSE06 and twice with dielectric-dependent PBE0, 6 runs (105 atoms): 336 to 485 s each on 16 vCPUs (AMD EPYC, Intel Xeon).", "melt and quench of the insulator on the channel with PET-MAD, 10 runs (280 atoms): 1,109 to 2,265 s each on 16 vCPUs (AMD EPYC).", "r²SCAN relaxation of the stack in our DFT code, 10 runs (376 atoms): 251 to 474 s each on 16 vCPUs (AMD EPYC, Intel Xeon)."]}